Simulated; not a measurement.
{"formula": "BaAg2AsSe4", "space_group": "I222", "property": "electric field gradients and quadrupole couplings", "method": {"name": "r²SCAN+rVV10", "program": "dft", "known_error": "In our tests on 74 crystals, 83 quadrupole couplings of various elements lay typically 10% from the measured ones, and within 25% four times in five, though small ones can be far off."}, "notes": ["The gradients are for atoms at rest. Vzz is the tensor's principal value of largest size. A coupling is the size of eQVzz/h, for the isotope's tabulated quadrupole moment Q (Stone, IAEA, INDC(NDS)-0833, 2021)."], "caution": "Some of these results are doubtful; see the notes after them.", "structure": {"cell": {"a": 6.982, "b": 7.41, "c": 8.281}, "sites": [["Ag", "4i", 0, 0, 0.3199], ["Ba", "2b", 0.5, 0, 0], ["As", "2d", 0, 0.5, 0], ["Se", "8k", 0.1975, 0.3018, 0.1724]], "relaxed_in": "r²SCAN+rVV10", "starting_structure": "a calculated one from the Alexandria database"}, "values": {"sites": {"Ag": {"Vzz_1e21_V_per_m2": -12.4, "asymmetry": 0.45}, "Ba": {"Vzz_1e21_V_per_m2": -3.68, "asymmetry": 0.46, "isotope": "137Ba", "quadrupole_coupling_size_MHz": 21.0, "highest_NQR_line_MHz": 10.9}, "As": {"Vzz_1e21_V_per_m2": 1.28, "asymmetry": 0.96, "Vzz_axis": "along c", "isotope": "75As", "quadrupole_coupling_size_MHz": 9.66, "highest_NQR_line_MHz": 5.52}, "Se": {"Vzz_1e21_V_per_m2": 31.8, "asymmetry": 0.73}}}, "ground_state": {"method": "r²SCAN+rVV10", "program": "dft", "energy_above_hull_meV_per_atom": 86, "magnetic_order": "none"}, "notes_on_the_results": {"notes": ["By Löwdin's projections, As's p orbital along the axis of Vzz holds 0.91 electrons, and the two across it 0.92 each on average. These counts move charge from anions to cations, so they compare only between sites with like neighbours, and to about 0.03 electron. In our tests an imbalance of under 0.2 electron followed the gradient poorly.", "At Ag, Ba and Se, a coarser mesh of k-points may change the gradient by up to a quarter, or by 0.04 × 10²¹ V/m² where it is small.", "Where the asymmetry is near 1, Vzz's sign and axis say little."]}, "run_times": {"this_property": ["r²SCAN+rVV10 single point with electric field gradients, 2 runs (8 atoms): 31 s (10×10×10 k-mesh) and 49 s (2,000 k-points) on 16 vCPUs (AMD EPYC).", "r²SCAN+rVV10 single point (8 atoms, 432 k-points): 23 s on 16 vCPUs (AMD EPYC).", "Together these used 27 vCPU-minutes."]}}